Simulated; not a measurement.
{"formula": "Dy2S2ICl", "space_group": "Pmm2", "property": "effective masses", "method": {"name": "r²SCAN+rVV10 without spin–orbit coupling or phonons, as the bare bands' conductivity masses, averaged over each edge's carriers at 300 K", "program": "Our DFT code and BoltzTraP2 26.3.1", "known_error": "We have no test with 4f electrons in the core, and in our tests against HSE06 with spin–orbit coupling, r²SCAN's mean masses were 8% off for the electrons of 12 semiconductors and 13% off for the holes of nine, which were mostly too light."}, "notes": ["The layers lie in the ab plane.", "A carrier's mass is the harmonic mean over directions.", "The distance to the next band is the least at one k-point, among the states within 0.1 eV of the edge.", "Spin–orbit coupling on its heavy atoms can change the masses markedly.", "Real 4f levels, which are left out, can lie within the gap, and then take the place of a band edge.", "The remaining notes are on the crystal's structure and ground state.", "Dy is calculated as trivalent, with its 4f electrons held in the core, so their moment and levels are left out. Its PAW file is pslibrary's, regenerated with an added f projector that was set by agreement with VASP.", "The gap in r²SCAN+rVV10 is usually too narrow, but the 4f levels that are left out, above all Pr's and Tb's, can really lie inside a wide gap, and make the real one narrower still.", "With spin–orbit coupling a gap in r²SCAN+rVV10 is usually too narrow, so it needn't be nearer the real one than the gap without.", "The ground state's values with spin–orbit coupling are our DFT code's without it, plus the changes that VASP finds in r²SCAN, since our DFT code can't add it with our PAW files that hold 4f electrons in the core."], "caution": "The crystal's structure or ground state is in some doubt; see the notes after the results.", "structure": {"cell": {"a": 4.073, "b": 5.341, "c": 8.221}, "sites": [["Dy", "1a", 0, 0, 0], ["Dy", "1d", 0.5, 0.5, 0.2757], ["S", "1b", 0, 0.5, 0.0556], ["S", "1c", 0.5, 0, 0.2254], ["I", "1b", 0, 0.5, 0.5462], ["Cl", "1c", 0.5, 0, 0.7916]], "relaxed_in": "r²SCAN+rVV10", "starting_structure": "a calculated one from the Open Quantum Materials Database"}, "values": {"electron_mass_mₑ": 0.73, "electron_masses_by_direction_mₑ": {"along a": 0.43, "along c": 0.81, "along b": 1.9}, "electron_mass_within_layers_mₑ": 0.7, "electron_density_of_states_mass_mₑ": 0.87, "effective_density_of_conduction_states_at_300_K_per_cm3": 2.1e+19, "conduction_bottom_at": "Γ", "distance_to_the_next_conduction_band_eV": 0.33, "hole_mass_mₑ": 0.76, "hole_masses_by_direction_mₑ": {"along a": 0.31, "along b": 1.6, "along c": 17}, "hole_mass_within_layers_mₑ": 0.51, "hole_density_of_states_mass_mₑ": 1.5, "effective_density_of_valence_states_at_300_K_per_cm3": 4.5e+19, "valence_top_at": "Γ", "distance_to_the_next_valence_band_eV": 0.09}, "ground_state": {"method": "r²SCAN+rVV10", "program": "our DFT code", "energy_above_hull_meV_per_atom": 16, "magnetic_order_without_4f_moments": "none"}, "notes_on_the_results": {"notes": ["The remaining notes are on the crystal's structure and ground state.", "The ground state's band edges weren't searched for again with spin–orbit coupling, so its gap with that may be too wide."]}, "run_times": {"this_property": ["Our DFT code, r²SCAN+rVV10 single point with band energies (6 atoms, 48 k-points, bands at 64 k-points): 24 s on 4 vCPUs (Intel Xeon).", "Our DFT code, r²SCAN+rVV10 single point with band energies, 5 runs (6 atoms, 48 k-points): from 4 s (bands at 252 k-points) to 13 s (bands at 253 k-points) on 16 vCPUs, summing to 50 s.", "BoltzTraP2, band interpolation and Boltzmann transport (6 atoms, 5 bands, 812 irreducible k-points): 37 s on 4 vCPUs (AMD EPYC).", "Together these used 17 vCPU-minutes."]}}